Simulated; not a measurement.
{"formula": "FeBPO4(OH)2", "space_group": "P3_221", "property": "magnetic ordering temperature, exchange couplings and magnons", "method": {"name": "r²SCAN+U (U = 2.5 eV on Fe) fit to collinear orders' energies, with a classical Monte Carlo", "program": "The DFT code and UppASD 6.0.2", "known_error": "On oxides and fluorides with a U it was mostly too low, and came within a quarter of the measured ordering temperature for 7 of 9 in our first test but only 1 of 11 in a second, where it gave 0.1 to 2 times the measured one, and it was far too high for a ferromagnetic iodide."}, "notes": ["These values belong to the calculated collinear order, which may well not be the real one, and another order would have others.", "The couplings are from the energies of collinear orders, with the relaxed crystal held. 13 runs were made, in cells of up to 132 atoms. The k-meshes have 9 to 18 points.", "The Curie–Weiss temperature is much rougher than an ordering temperature, and can have the wrong sign where couplings compete.", "A coupling's neighbours are the number of such pairs that an atom of its first site has, on average.", "With the same couplings, quantum spins S would have mean-field and Curie–Weiss temperatures (S + 1)/S times as large as these classical ones.", "With a U the couplings and magnons may still be too strong. Classical spins order too low, which can hide that in the temperature.", "An element's sites are numbered as they come in the structure.", "The remaining notes are on the crystal's structure and ground state.", "In our tests on oxides, the gap in r²SCAN with a U missed measured ones by 0.5 eV on average, and was about as often too wide as too narrow.", "r²SCAN+U can choose the wrong magnetic order, or give one to a crystal that really has none."], "caution": "Some of these results are doubtful; see the notes after them.", "values": {"curie_temperature_K": 0.83, "mean_field_temperature_K": 7.4, "curie_weiss_temperature_K": 7.4, "model_keeps_the_order": true, "magnon_bandwidth_meV": 2.1, "mean_spins_with_what_they_induce_μB": {"Fe1": 4.0, "Fe2": 4.0}, "chief_couplings": [{"pair": "Fe1–Fe2", "distance_Å": 3.28, "neighbours": 2, "J_meV": 1.11}, {"pair": "Fe1–Fe2", "distance_Å": 5.63, "neighbours": 2, "J_meV": 0.03}, {"pair": "Fe1–Fe2", "distance_Å": 6.51, "neighbours": 2, "J_meV": -0.1}, {"pair": "Fe2–Fe2", "distance_Å": 5.36, "neighbours": 2, "J_meV": -0.16}]}, "structure": {"cell": {"a": 7.461, "c": 12.905}, "sites": [["Fe", "3a", 0.1298, 0, "2/3"], ["Fe", "3b", 0.2472, 0, "1/6"], ["H", "6c", 0.0213, 0.6219, 0.7275], ["H", "6c", 0.2832, 0.5872, 0.9249], ["B", "6c", 0.246, 0.5531, 0.4596], ["P", "6c", 0.0822, 0.328, 0.0982], ["O", "6c", 0.0229, 0.224, 0.665], ["O", "6c", 0.0518, 0.4606, 0.5176], ["O", "6c", 0.0769, 0.8678, 0.5113], ["O", "6c", 0.1534, 0.7486, 0.7219], ["O", "6c", 0.2066, 0.5735, 0.8614], ["O", "6c", 0.2462, 0.719, 0.3949]], "relaxed_in": "r²SCAN+U (U = 2.5 eV on Fe)", "starting_structure": "a measured one from the Crystallography Open Database"}, "ground_state": {"method": "r²SCAN+U", "program": "dft", "energy_above_hull_meV_per_atom": 0, "magnetic_order": "ferromagnetic", "kind_of_order_is_decided_in_this_method": false}, "notes_on_the_results": {"notes": ["They are fitted to E = −Σ J e·e over pairs of unit vectors, so a positive J favours parallel spins. There are 7 couplings, out to 6.6 Å, which take in those of longer bonds. Of the couplings, 3 are too small to tell from none, and taken as none. The fit misses the energies by 0.02 meV per spin, where those energies span 2.1 meV per spin.", "All of one atom's couplings add up to: Fe1 +2.07, Fe2 +1.76 meV.", "This order isn't quite stable in the model, but cooling it in UppASD finds nothing that is lower by a thousandth of its energy.", "In one direction its order has next to no stiffness, since its layers or chains are hardly coupled or since couplings cancel, and a lone layer or chain of such spins never quite orders. So the Monte Carlo's figure is only an estimate: the temperature at which the order spreads across the finite sample that was simulated, or across one of its layers. Whether and where the real crystal orders would depend on its anisotropy and on quantum fluctuations, which are left out.", "The magnons are from linear spin-wave theory without anisotropy, and some spins twist almost freely, at least in one direction, so no stiffness is given for the long waves.", "The remaining notes are on the crystal's structure and ground state.", "The magnetic order is undecided, since the lowest states are too close to rank with confidence."]}, "run_times": {"this_property": ["r²SCAN+U single point, 13 runs (spin-polarised): from 21 s (66 atoms, 18 k-points) to 1.7 min (132 atoms, 12 k-points) on 16 vCPUs (AMD EPYC), summing to 12 min.", "UppASD, classical Heisenberg Monte Carlo temperature scan with the model's ground state and spin waves (6 spins and 21 couplings per cell, supercells of some thousands of spins): 30 s on 16 vCPUs (Intel Xeon).", "Together these used 3.5 vCPU-hours."]}}